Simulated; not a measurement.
{"material": "amorphous SiO₂/largely crystalline HfO₂ with an oxide layer of 75% B and 25% Ga", "family": "dipole layers between amorphous silica and largely crystalline hafnia", "design": {"dopant": "B", "codopant": "Ga", "share": 25}, "added_cations_1e14_per_cm2": {"B": 5.44, "Ga": 1.81}, "method": "Learned potentials made this structure. NEP89 quenched the two films, and PET-MAD relaxed them, and then, with every mass set to 25 u, melted the middle of the stack at 5000 K, held it at 3200 K for 4.5 ps, cooled it to 1400 K in 9 ps and then to 100 K, and relaxed it. r²SCAN at 500 eV (PAW, Γ point, dipole correction) then relaxed it for up to 12 steps, towards 0.12 eV/Å. Atoms tagged 0 stayed where the potentials put them, and those tagged 2 moved as one body. The undoped stacks' and crystalline oxides' values were calculated beforehand in the DFT code, with the same PAW files. A threshold shift is the vacuum step of a blank, which is the same stack with a layer of HfO₂, less this stack's.", "check_against_measurements": "This method missed its check: for six elements, differences between mean shifts were 0.32 V off, where 0.25 was allowed and predicting no change gives 0.44. That supports a large change's direction, and not its size. The other quantities are unchecked. No measured shift was compared for B. No measured shift was compared for Ga.", "limits": "There is no silicon channel, gate metal or fixed charge, and the layer was put at the interface by hand. The potentials have no explicit long-range electrostatics. PET-MAD's energies favour large dipoles more than r²SCAN's do, so it probably exaggerates differences between layers. The slab's free faces can set its gap. The melt's height is fixed by an assumed volume for each oxide, which the added thickness mostly repeats.", "note": "This is one small glass. Its step scatters from glass to glass by 0.6 to 1.2 V, depending on the layer, so only the mean of many is a prediction. A state's shares are as the DFT code divides it among the atoms, and another division would give other shares.", "zero_of_the_shifts": "The blank only adds HfO₂ to HfO₂, which should shift nothing, yet its vacuum step lies 0.26 ± 0.05 V from that of the stack with no layer, for an unknown cause. So the zero of these shifts is unsure by about that much, and those from the blank were mostly more negative than the measured ones.", "threshold_shift_of_all_cells_V": {"mean": 0.026, "standard_error": 0.08, "cells": 128, "mean_from_the_stack_with_no_layer": 0.29}, "r2SCAN": {"vacuum_step_hafnia_less_silica_eV": -2.284, "slab_gap_eV": 3.629, "highest_filled_state_shares": {"Si": 0.02, "O": 0.96, "Hf": 0.01, "Ga": 0.01, "B": 0.0}, "lowest_empty_state_shares": {"Si": 0.0, "O": 0.42, "Hf": 0.58, "Ga": 0.0, "B": 0.0}, "threshold_shift_V": 0.888, "largest_force_left_eV_per_angstrom": 0.104, "dopants": {"B": {"effective_coordination_number": 2.93, "oxygen_bond_angstrom": 1.37, "share_of_its_oxygens_on_Si": 0.29, "share_of_its_oxygens_on_Hf": 0.53}, "Ga": {"effective_coordination_number": 3.65, "oxygen_bond_angstrom": 1.837, "share_of_its_oxygens_on_Si": 0.38, "share_of_its_oxygens_on_Hf": 0.25}}, "Si_O_Si_bridges": 42, "oxygens_on_one_Si": 12, "O_O_bonds": 0}, "structure_from_the_learned_potentials": {"cell_angstrom": [10.5, 10.5, 29.0], "elements": "Si O O Si O O O O O O O O O O Si O O O O Si O Si O Si O O O Si O O Si O Si Si O O O O O Si O O Si Si Si Si Si O O O O O O Si Si O O O Si Si Si Si O O O O O O Si Si O O O O Hf O O Hf Hf O O Hf O O O O O Hf Hf O O Hf Hf O O Hf O O O O O Hf O O O Hf Hf Hf O O Hf O O O Hf O O O O O O O O Hf O Hf Hf Hf Hf O O O O O O O O Hf Hf Hf Hf O O O Ga O O O B O O O B B B B O B O O O O Ga O", "tags": "10011111001101001000000010101101100110010001010000011001001111001111100122122122222111111222112121112121222112121222112211221121211122121222111111111111111111111111", "positions_angstrom": [[5.378, 5.169, 10.059], [6.033, 1.217, 6.516], [3.886, 8.082, 8.832], [5.992, 4.805, 14.854], [1.252, 6.84, 15.698], [1.851, 5.423, 11.841], [10.435, 0.913, 9.589], [8.034, 4.368, 11.77], [4.447, 2.524, 8.242], [1.002, 2.716, 5.479], [9.071, 7.269, 15.848], [7.714, 1.865, 11.246], [8.086, 0.843, 8.201], [1.799, 7.425, 10.058], [3.244, 1.565, 8.772], [6.092, 9.52, 8.048], [3.806, 5.379, 10.356], [9.304, 9.105, 8.25], [6.905, 5.936, 6.244], [1.547, 9.244, 6.083], [5.449, 5.414, 8.495], [9.769, 4.477, 8.711], [0.288, 3.91, 7.611], [2.596, 6.413, 6.206], [7.387, 3.956, 14.816], [10.462, 9.365, 5.803], [8.474, 10.021, 10.607], [6.982, 0.121, 7.218], [5.72, 5.42, 13.373], [6.087, 3.72, 10.29], [2.14, 1.703, 6.094], [0.59, 2.91, 11.409], [6.492, 6.535, 12.499], [4.805, 9.402, 9.019], [7.857, 9.764, 6.15], [8.686, 3.425, 9.376], [3.6, 7.532, 11.869], [8.753, 5.523, 8.021], [1.642, 5.239, 5.608], [3.208, 9.862, 14.382], [5.622, 3.816, 6.343], [9.032, 7.354, 6.187], [8.516, 5.862, 6.457], [8.126, 0.451, 11.928], [4.952, 2.414, 6.692], [1.023, 1.448, 10.743], [9.152, 8.893, 6.615], [4.192, 6.049, 6.186], [2.104, 0.169, 5.542], [2.278, 7.878, 5.501], [9.487, 4.816, 5.596], [9.324, 2.736, 15.196], [2.523, 1.822, 10.17], [5.515, 5.344, 6.859], [2.284, 7.912, 8.583], [5.16, 9.384, 10.608], [2.138, 6.531, 7.761], [2.01, 1.713, 7.73], [9.126, 10.488, 9.186], [2.768, 6.456, 11.003], [0.543, 4.547, 11.464], [7.637, 3.322, 10.617], [3.814, 0.082, 8.61], [1.738, 9.137, 7.686], [0.083, 5.058, 9.98], [6.841, 10.47, 12.776], [6.186, 6.289, 10.919], [4.066, 9.866, 12.993], [4.689, 8.725, 12.02], [0.465, 4.179, 6.021], [3.65, 2.209, 5.744], [5.934, 8.028, 12.84], [7.222, 10.082, 23.455], [1.974, 3.071, 23.472], [6.265, 6.207, 17.87], [1.974, 10.076, 23.46], [4.417, 6.568, 23.521], [1.717, 8.619, 19.198], [5.846, 3.072, 21.981], [9.661, 3.075, 23.518], [7.221, 3.079, 23.448], [0.601, 10.077, 21.988], [9.663, 6.578, 23.512], [0.07, 1.659, 17.689], [5.017, 7.865, 17.453], [8.328, 10.214, 18.855], [0.225, 9.999, 19.928], [3.797, 3.409, 16.882], [9.527, 4.651, 19.516], [1.973, 6.578, 23.471], [4.417, 3.066, 23.516], [0.603, 3.078, 21.997], [3.49, 5.32, 19.674], [0.375, 3.105, 19.925], [9.986, 4.826, 21.703], [0.18, 3.196, 16.516], [2.01, 8.324, 21.508], [3.588, 5.955, 17.627], [4.346, 1.576, 17.607], [1.257, 0.246, 11.769], [7.258, 8.326, 21.503], [6.628, 10.287, 14.716], [9.984, 8.328, 21.697], [5.266, 6.274, 19.785], [2.013, 4.829, 21.515], [8.516, 8.327, 23.085], [3.266, 1.319, 23.094], [6.836, 3.082, 18.593], [8.268, 9.244, 14.877], [7.26, 4.834, 21.499], [3.812, 1.52, 19.668], [4.416, 10.069, 23.519], [9.794, 6.535, 20.077], [9.663, 10.077, 23.511], [8.513, 1.326, 23.082], [7.256, 1.327, 21.497], [3.112, 3.436, 18.997], [7.742, 1.573, 17.679], [9.985, 1.33, 21.698], [4.73, 1.32, 21.697], [2.095, 6.7, 19.672], [9.354, 0.571, 12.975], [4.735, 4.823, 21.706], [3.265, 8.318, 23.094], [5.468, 4.247, 17.762], [4.562, 9.914, 17.677], [8.513, 4.826, 23.086], [8.954, 8.312, 19.555], [5.847, 10.072, 21.986], [2.803, 10.366, 18.968], [7.202, 1.598, 14.997], [2.016, 3.311, 16.052], [2.01, 1.331, 21.509], [4.733, 8.32, 21.703], [6.582, 10.097, 17.077], [7.223, 6.578, 23.465], [5.253, 10.47, 19.538], [0.604, 6.577, 21.994], [5.852, 6.573, 21.991], [3.268, 4.82, 23.099], [9.715, 1.355, 19.381], [7.626, 7.52, 18.51], [10.385, 4.94, 17.606], [5.482, 2.813, 19.974], [10.416, 6.691, 16.906], [4.755, 3.827, 15.224], [0.103, 8.687, 14.541], [2.509, 8.389, 14.507], [8.736, 5.306, 12.442], [6.226, 6.013, 15.895], [2.838, 8.333, 17.504], [8.097, 6.459, 12.825], [9.255, 8.356, 15.093], [7.966, 2.732, 14.982], [7.5, 0.234, 17.856], [1.295, 7.928, 14.928], [4.451, 10.081, 15.48], [3.751, 7.298, 17.452], [10.059, 5.098, 12.645], [1.957, 0.387, 14.479], [8.45, 2.892, 19.831], [0.029, 8.11, 18.169], [0.503, 0.004, 13.404], [7.815, 4.856, 18.419]]}, "structure_after_r2SCAN": {"cell_angstrom": [10.5, 10.5, 29.0], "elements": "Si O O Si O O O O O O O O O O Si O O O O Si O Si O Si O O O Si O O Si O Si Si O O O O O Si O O Si Si Si Si Si O O O O O O Si Si O O O Si Si Si Si O O O O O O Si Si O O O O Hf O O Hf Hf O O Hf O O O O O Hf Hf O O Hf Hf O O Hf O O O O O Hf O O O Hf Hf Hf O O Hf O O O Hf O O O O O O O O Hf O Hf Hf Hf Hf O O O O O O O O Hf Hf Hf Hf O O O Ga O O O B O O O B B B B O B O O O O Ga O", "tags": "10011111001101001000000010101101100110010001010000011001001111001111100122122122222111111222112121112121222112121222112211221121211122121222111111111111111111111111", "positions_angstrom": [[5.354, 5.212, 10.054], [6.033, 1.217, 6.516], [3.886, 8.082, 8.832], [5.842, 4.818, 14.742], [1.095, 6.947, 15.596], [1.833, 5.434, 11.853], [10.426, 0.936, 9.556], [8.014, 4.364, 11.78], [4.447, 2.524, 8.242], [1.002, 2.716, 5.479], [8.882, 7.329, 15.679], [7.618, 1.88, 11.18], [8.086, 0.843, 8.201], [1.78, 7.439, 10.058], [3.244, 1.565, 8.772], [6.092, 9.52, 8.048], [3.786, 5.414, 10.36], [9.304, 9.105, 8.25], [6.905, 5.936, 6.244], [1.547, 9.244, 6.083], [5.449, 5.414, 8.495], [9.769, 4.477, 8.711], [0.288, 3.91, 7.611], [2.596, 6.413, 6.206], [7.24, 3.987, 14.766], [10.462, 9.365, 5.803], [8.464, 10.036, 10.586], [6.982, 0.121, 7.218], [5.626, 5.436, 13.26], [6.056, 3.77, 10.311], [2.14, 1.703, 6.094], [0.575, 2.924, 11.406], [6.45, 6.572, 12.458], [4.805, 9.402, 9.019], [7.857, 9.764, 6.15], [8.674, 3.437, 9.375], [3.563, 7.556, 11.877], [8.753, 5.523, 8.021], [1.642, 5.239, 5.608], [3.056, 9.952, 14.285], [5.622, 3.816, 6.343], [9.032, 7.354, 6.187], [8.516, 5.862, 6.457], [8.054, 0.487, 11.859], [4.952, 2.414, 6.692], [1.002, 1.468, 10.716], [9.152, 8.893, 6.615], [4.192, 6.049, 6.186], [2.104, 0.169, 5.542], [2.278, 7.878, 5.501], [9.487, 4.816, 5.596], [9.16, 2.726, 15.041], [2.517, 1.815, 10.174], [5.515, 5.344, 6.859], [2.284, 7.912, 8.583], [5.15, 9.391, 10.609], [2.138, 6.531, 7.761], [2.01, 1.713, 7.73], [9.128, 10.492, 9.166], [2.736, 6.472, 11.007], [0.527, 4.56, 11.462], [7.605, 3.355, 10.596], [3.814, 0.082, 8.61], [1.738, 9.137, 7.686], [0.078, 5.066, 9.979], [6.748, 10.494, 12.673], [6.169, 6.364, 10.876], [4.024, 9.91, 12.962], [4.647, 8.746, 12.005], [0.465, 4.179, 6.021], [3.65, 2.209, 5.744], [5.882, 8.056, 12.86], [6.73, 10.228, 23.313], [1.483, 3.217, 23.331], [5.996, 6.329, 17.73], [1.483, 10.221, 23.319], [3.926, 6.714, 23.38], [1.447, 8.772, 19.07], [5.355, 3.217, 21.839], [9.17, 3.221, 23.377], [6.73, 3.224, 23.307], [0.11, 10.222, 21.847], [9.172, 6.724, 23.371], [-0.22, 1.817, 17.579], [4.793, 7.991, 17.264], [8.022, 10.297, 18.737], [-0.132, 10.137, 19.773], [3.555, 3.476, 16.708], [9.213, 4.79, 19.351], [1.482, 6.724, 23.329], [3.926, 3.212, 23.375], [0.112, 3.223, 21.856], [3.246, 5.431, 19.44], [-0.005, 3.254, 19.777], [9.495, 4.972, 21.561], [-0.045, 3.305, 16.358], [1.519, 8.469, 21.367], [3.33, 6.115, 17.427], [4.115, 1.688, 17.491], [1.178, 0.25, 11.742], [6.767, 8.471, 21.362], [6.422, 10.324, 14.575], [9.493, 8.473, 21.555], [4.981, 6.418, 19.645], [1.522, 4.974, 21.374], [8.025, 8.472, 22.944], [2.774, 1.464, 22.952], [6.502, 3.196, 18.518], [8.094, 9.353, 14.819], [6.768, 4.979, 21.358], [3.421, 1.671, 19.514], [3.926, 10.214, 23.377], [9.67, 6.671, 19.883], [9.172, 10.222, 23.37], [8.022, 1.472, 22.941], [6.766, 1.472, 21.355], [2.737, 3.525, 18.802], [7.481, 1.693, 17.639], [9.494, 1.475, 21.557], [4.239, 1.465, 21.556], [2.002, 6.906, 19.511], [9.238, 0.666, 12.94], [4.244, 4.968, 21.564], [2.774, 8.464, 22.953], [5.1, 4.394, 17.729], [4.311, 10.037, 17.576], [8.022, 4.972, 22.944], [8.734, 8.436, 19.374], [5.356, 10.218, 21.845], [2.466, 10.531, 18.831], [7.012, 1.629, 14.878], [1.781, 3.434, 15.871], [1.518, 1.476, 21.367], [4.242, 8.466, 21.562], [6.319, 10.22, 16.964], [6.732, 6.723, 23.323], [4.911, 10.568, 19.465], [0.113, 6.722, 21.852], [5.361, 6.718, 21.85], [2.778, 4.965, 22.957], [9.338, 1.498, 19.216], [7.426, 7.577, 18.363], [10.114, 5.036, 17.452], [5.082, 2.961, 19.845], [10.216, 6.788, 16.754], [4.604, 3.842, 15.11], [-0.063, 8.802, 14.467], [2.33, 8.492, 14.372], [8.704, 5.327, 12.422], [6.026, 6.029, 15.787], [2.626, 8.514, 17.391], [8.045, 6.474, 12.808], [9.081, 8.459, 14.988], [7.797, 2.744, 14.86], [7.221, 0.341, 17.744], [1.125, 8.037, 14.824], [4.248, 10.185, 15.41], [3.512, 7.454, 17.284], [10.03, 5.138, 12.63], [1.834, 0.499, 14.402], [8.091, 3.047, 19.752], [-0.204, 8.239, 17.989], [0.369, 0.078, 13.35], [7.508, 4.935, 18.257]]}, "run_times": ["melt and quench of 2 cells with the learned potential PET-MAD, 64 runs (164 atoms): 2,203 to 5,410 s each on 4 vCPUs (AMD EPYC, Intel Xeon).", "r²SCAN relaxation, 128 runs (164 atoms): 99 to 746 s each on 16 vCPUs (AMD EPYC, Intel Xeon).", "HSE06 single point, 4 runs (164 atoms): 382 to 985 s each on 16 vCPUs (AMD EPYC, Intel Xeon)."]}